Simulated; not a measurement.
{"formula": "C3H3F3N4", "space_group": "P2_1/c", "property": "electric field gradients and quadrupole couplings", "method": {"name": "r²SCAN+rVV10", "program": "dft", "known_error": "In our tests on 74 crystals, 83 quadrupole couplings of various elements lay typically 10% from the measured ones, and within 25% four times in five, though small ones can be far off."}, "notes": ["The gradients are for atoms at rest. Vzz is the tensor's principal value of largest size. A coupling is the size of eQVzz/h, for the isotope's tabulated quadrupole moment Q (Stone, IAEA, INDC(NDS)-0833, 2021). A site's number counts its element's sites in the structure's order.", "Our tests had no ²H, and no ¹⁴N in a molecule. Where water or a CH₃, NH₃ or NH₄ group turns, a measured coupling is an average, and can be far smaller.", "The remaining notes are on the crystal's structure and ground state.", "In a crystal of molecules, the gap in r²SCAN+rVV10 was typically 35 to 45% narrower than by G₀W₀ in our tests."], "caution": "Some of these results are doubtful; see the notes after them.", "values": {"sites": {"C1": {"Vzz_1e21_V_per_m2": -1.23, "asymmetry": 0.96}, "C2": {"Vzz_1e21_V_per_m2": -0.58, "asymmetry": 0.26}, "C3": {"Vzz_1e21_V_per_m2": -3.9, "asymmetry": 0.03}, "H1": {"Vzz_1e21_V_per_m2": 2.32, "asymmetry": 0.21, "isotope": "2H", "quadrupole_coupling_size_MHz": 0.16, "highest_NQR_line_MHz": 0.129}, "H2": {"Vzz_1e21_V_per_m2": 3.41, "asymmetry": 0.18, "isotope": "2H", "quadrupole_coupling_size_MHz": 0.235, "highest_NQR_line_MHz": 0.187}, "H3": {"Vzz_1e21_V_per_m2": 3.76, "asymmetry": 0.17, "isotope": "2H", "quadrupole_coupling_size_MHz": 0.26, "highest_NQR_line_MHz": 0.206}, "N1": {"Vzz_1e21_V_per_m2": 6.79, "asymmetry": 1.0, "isotope": "14N", "quadrupole_coupling_size_MHz": 3.36, "highest_NQR_line_MHz": 3.35}, "N2": {"Vzz_1e21_V_per_m2": -5.77, "asymmetry": 0.85, "Vzz_axis": "along b", "isotope": "14N", "quadrupole_coupling_size_MHz": 2.85, "highest_NQR_line_MHz": 2.74}, "N3": {"Vzz_1e21_V_per_m2": -8.32, "asymmetry": 0.88, "Vzz_axis": "at 33° to its shortest bond (to C)", "isotope": "14N", "quadrupole_coupling_size_MHz": 4.11, "highest_NQR_line_MHz": 3.99}, "N4": {"Vzz_1e21_V_per_m2": -9.33, "asymmetry": 0.29, "Vzz_axis": "at 78° to the line to its nearest atom, an H", "isotope": "14N", "quadrupole_coupling_size_MHz": 4.61, "highest_NQR_line_MHz": 3.79}, "F1": {"Vzz_1e21_V_per_m2": 27.4, "asymmetry": 0.08}, "F2": {"Vzz_1e21_V_per_m2": 27.4, "asymmetry": 0.05}, "F3": {"Vzz_1e21_V_per_m2": 27.7, "asymmetry": 0.07}}}, "structure": {"cell": {"a": 8.345, "b": 9.549, "c": 6.494, "beta": 89.83}, "sites": [["C", "4e", 0.0514, 0.1732, 0.2021], ["C", "4e", 0.1929, 0.6674, 0.2197], ["C", "4e", 0.3527, 0.6081, 0.1682], ["H", "4e", 0.0502, 0.0972, 0.7276], ["H", "4e", 0.2304, 0.0361, 0.1611], ["H", "4e", 0.2905, 0.2065, 0.181], ["N", "4e", 0.0047, 0.6954, 0.7767], ["N", "4e", 0.0678, 0.5826, 0.2638], ["N", "4e", 0.1625, 0.6979, 0.723], ["N", "4e", 0.2023, 0.1388, 0.1439], ["F", "4e", 0.3367, 0.5011, 0.0341], ["F", "4e", 0.4282, 0.5546, 0.334], ["F", "4e", 0.4502, 0.7043, 0.0853]], "relaxed_in": "r²SCAN+rVV10", "starting_structure": "a measured one from the Crystallography Open Database"}, "ground_state": {"method": "r²SCAN+rVV10", "program": "dft", "energy_above_hull_meV_per_atom": 190, "magnetic_order": "none"}, "notes_on_the_results": {"notes": ["By Löwdin's projections, N1's p orbital along the axis of Vzz holds 1.06 electrons, and the two across it 1.42 each on average; N3's p orbital along the axis of Vzz holds 1.53 electrons, and the two across it 1.12 each on average; N4's p orbital along the axis of Vzz holds 1.72 electrons, and the two across it 1.27 each on average. These counts move charge from anions to cations, so they compare only between sites with like neighbours, and to about 0.03 electron. In our tests such counts followed large changes of a gradient, but not always those of about 10%.", "Where the asymmetry is near 1, Vzz's sign and axis say little.", "The remaining notes are on the crystal's structure and ground state.", "Its volume ends 7% smaller than in the measured structure from which it began. The calculation leaves out thermal and zero-point expansion."]}, "run_times": {"this_property": ["r²SCAN+rVV10 single point with electric field gradients (52 atoms, 72 k-points): 16 s on 16 vCPUs (AMD EPYC).", "r²SCAN+rVV10 single point (52 atoms, 72 k-points): 25 s on 16 vCPUs (AMD EPYC).", "Together these used 11 vCPU-minutes."]}}